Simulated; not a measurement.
{"formula": "TlBaSCl", "space_group": "R3m", "property": "effective masses", "method": {"name": "r²SCAN+rVV10 without spin–orbit coupling or phonons, as the bare bands' conductivity masses, averaged over each edge's carriers at 300 K", "program": "The DFT code and BoltzTraP2 26.3.1", "known_error": "In our tests against HSE06 with spin–orbit coupling, r²SCAN's mean masses were 8% off for the electrons of 12 semiconductors and 13% off for the holes of nine, which were mostly too light."}, "notes": ["A carrier's mass is the harmonic mean over directions.", "The distance to the next band is the least at one k-point, among the states within 0.1 eV of the edge.", "Spin–orbit coupling on its heavy atoms can change the masses markedly.", "Coordinates of k are in the reciprocal axes of the conventional cell.", "The remaining notes are on the crystal's structure and ground state.", "Without spin–orbit coupling, the gap in r²SCAN+rVV10 of a halide of Tl or Pb is typically about 10% too narrow.", "With spin–orbit coupling a gap in r²SCAN+rVV10 is usually too narrow, so it needn't be nearer the real one than the gap without."], "structure": {"cell": {"a": 4.478, "c": 23.009}, "sites": [["Tl", "3a", 0, 0, 0], ["Ba", "3a", 0, 0, 0.1861], ["S", "3a", 0, 0, 0.5933], ["Cl", "3a", 0, 0, 0.7784]], "relaxed_in": "r²SCAN+rVV10", "starting_structure": "a calculated one from the Alexandria database"}, "values": {"electron_mass_mₑ": 0.43, "electron_masses_by_direction_mₑ": {"in the ab plane": 0.43, "along c": 0.45}, "electron_density_of_states_mass_mₑ": 0.42, "effective_density_of_conduction_states_at_300_K_per_cm3": 6.8e+18, "conduction_bottom_at": "zone-boundary point k = (0, 0, 1.5)", "distance_to_the_next_conduction_band_eV": 1.7, "hole_mass_mₑ": 1.7, "hole_masses_by_direction_mₑ": {"in the ab plane": 2.0, "along c": 1.3}, "hole_density_of_states_mass_mₑ": 1.8, "effective_density_of_valence_states_at_300_K_per_cm3": 5.8e+19, "valence_top_at": "zone-boundary point k = (0, 0, 1.5)", "distance_to_the_next_valence_band_eV": 0.57}, "ground_state": {"method": "r²SCAN+rVV10", "program": "dft", "energy_above_hull_meV_per_atom": 80, "magnetic_order": "none"}, "run_times": {"this_property": ["r²SCAN+rVV10 single point with band energies, 4 runs (4 atoms, 64 k-points): from 4 s (bands at 22 k-points) to 15 s (bands at 254 k-points) on 4 vCPUs (Intel Xeon), summing to 41 s.", "r²SCAN+rVV10 single point with band energies, 2 runs (4 atoms, 64 k-points, bands at 320 k-points): 7 to 9 s each on 16 vCPUs (Intel Xeon).", "BoltzTraP2, band interpolation and Boltzmann transport (4 atoms, 2 bands, 419 irreducible k-points): 16 s on 4 vCPUs (Intel Xeon).", "Together these used 8.1 vCPU-minutes."]}}